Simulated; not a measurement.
{"formula": "NaMn2Cr3S8", "space_group": "R3m", "property": "magnetic ground state among collinear orders", "method": {"name": "r²SCAN", "program": "dft", "known_error": "On insulators without a U in our tests, it told rightly whether a magnet has a net moment or is an antiferromagnet in 124 of 135, missed measured ordered moments by 0.4 μB on average, and gave an order to 9 of 22 that really have none. Its competing phases and elements may have used any of our builds. Put on one zero, their energies agreed within 0.13 meV per atom in nine of ten, but about one magnetic run in fifty ended in another state."}, "notes": ["The moments are spins alone, and a site's is that within a sphere whose radius is about 0.4 of its atom's shortest bond.", "A label such as Mn1 counts that element's sites, in the structure's order."], "caution": "Some of these results are doubtful; see the notes after them.", "values": {"magnetic_order": "ferrimagnetic", "kind_of_order_is_decided_in_this_method": false, "net_moment_μB_per_formula_unit": 7.0, "magnetisation_T": 0.31, "site_moments_μB": {"Mn1": -4.12, "Mn2": 3.17, "Cr": 2.73, "S1": -0.06, "S2": -0.09, "S3": -0.14, "S4": -0.07}, "list_of_orders": [{"order": "parallel spins", "energy_meV_per_magnetic_atom": 0}, {"order": "the ground state's order (spins opposed in none of the Cr–Mn2 pairs at 3.55 Å, none at 3.68 Å and all of the Cr–Mn1 pairs at 4.22 Å)", "energy_meV_per_magnetic_atom": 1.0}, {"order": "spins opposed in none of the Cr–Mn2 pairs at 3.55 Å, all at 3.68 Å and all of the Cr–Mn1 pairs at 4.22 Å", "energy_meV_per_magnetic_atom": 6.9}, {"order": "spins opposed in all of the Cr–Mn2 pairs at 3.55 Å, none at 3.68 Å and all of the Cr–Mn1 pairs at 4.22 Å", "energy_meV_per_magnetic_atom": 23}, {"order": "Cr opposed to Mn (spins opposed in all of the Cr–Mn2 pairs at 3.55 Å, all at 3.68 Å and all of the Cr–Mn1 pairs at 4.22 Å)", "energy_meV_per_magnetic_atom": 45}]}, "structure": {"cell": {"a": 7.228, "c": 17.616}, "sites": [["Na", "3a", 0, 0, 0], ["Mn", "3a", 0, 0, 0.2514], ["Mn", "3a", 0, 0, 0.6256], ["Cr", "9b", 0.1693, 0.8307, 0.4574], ["S", "3a", 0, 0, 0.3863], ["S", "3a", 0, 0, 0.858], ["S", "9b", 0.142, 0.858, 0.7118], ["S", "9b", 0.1822, 0.8178, 0.2049]], "relaxed_in": "r²SCAN", "starting_structure": "a calculated one from the Alexandria database"}, "ground_state": {"method": "r²SCAN", "program": "dft", "energy_above_hull_meV_per_atom": 56}, "notes_on_the_results": {"notes": ["The lowest orders lie so close that the rougher and the final runs rank them differently, so the kind of order isn't decided.", "By their coarse meshes of k-points, the list's energies can be several meV off.", "Spins are parallel out to 3.67 Å, and opposed in all of the Cr–Mn1 pairs at 4.20 Å and in all of the Mn1–Mn2 pairs at 4.23 Å.", "This is the lowest state found from 13 collinear starts. The list's distances and energies, per Mn or Cr atom, are from rougher runs with fewer k-points, on the structure relaxed from parallel spins. With the two compared states relaxed and with the full k-points, this state lies 1.2 meV per Mn or Cr atom below parallel spins. The list leaves out further states, from +10.4 up.", "Calculated moments can open a gap as narrow as this crystal's in one that is really a metal, as r²SCAN's do in TaSe₂, though a real gap may also be wider."]}}